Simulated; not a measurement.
{"formula": "C20H24Cl4N6Zn2", "space_group": "P-1", "property": "Bader charges", "method": {"name": "r²SCAN+rVV10, with Bader's analysis of the density", "program": "our DFT code", "known_error": "In our tests on over 100 crystals, our DFT code's and VASP's mean charges of an element differed by 0.01 e in the median, and by about 0.3 e at most, in perchlorates, where our DFT code's match a calculation with all the electrons."}, "notes": ["Sites are numbered by element in the order of the structure's list, and are given only where an element's atoms differ by 0.05 e or more.", "A Bader charge is not an oxidation state: in a salt it's usually smaller, and in an alloy it also counts how the atoms share the space.", "Our own script averages the atoms' charges, and gives any maximum of the density on a bond between two like atoms of a non-metal or metalloid to those atoms.", "The remaining notes are on the crystal's structure and ground state.", "In a crystal of molecules, the gap in r²SCAN+rVV10 was typically 35 to 45% narrower than by G₀W₀ in our tests."], "structure": {"cell": {"a": 7.204, "b": 9.335, "c": 9.604, "alpha": 108.66, "beta": 91.57, "gamma": 92.08}, "sites": [["N", "2i", 0.0038, 0.3011, 0.1175], ["N", "2i", 0.2578, 0.923, 0.9746], ["N", "2i", 0.4452, 0.8232, 0.2559], ["H", "2i", -0.0103, 0.5422, 0.3622], ["H", "2i", 0.0762, 0.195, 0.7547], ["H", "2i", 0.165, 0.9705, 0.187], ["H", "2i", 0.2248, 0.603, 0.3571], ["H", "2i", 0.1705, 0.431, 0.3904], ["H", "2i", 0.2495, 0.1281, 0.491], ["H", "2i", 0.2997, 0.4238, 0.8444], ["H", "2i", 0.3273, 0.5648, 0.1121], ["H", "2i", 0.3702, 0.3062, 0.5148], ["H", "2i", 0.3922, 0.1146, 0.9522], ["H", "2i", 0.4045, 0.1041, 0.1341], ["H", "2i", 0.4694, 0.1356, 0.4116], ["Zn", "2i", 0.1963, 0.7711, 0.769], ["C", "2i", 0.0113, 0.7774, 0.0278], ["C", "2i", 0.0935, 0.2616, 0.87], ["C", "2i", 0.123, 0.4211, 0.1674], ["C", "2i", 0.1284, 0.5047, 0.328], ["C", "2i", 0.1524, 0.9014, 0.0716], ["C", "2i", 0.2177, 0.3869, 0.9206], ["C", "2i", 0.2332, 0.4661, 0.0694], ["C", "2i", 0.3857, 0.1877, 0.5059], ["C", "2i", 0.407, 0.0383, 0.0172], ["C", "2i", 0.4801, 0.1805, 0.6374], ["Cl", "2i", 0.109, 0.8818, 0.6083], ["Cl", "2i", 0.4077, 0.5987, 0.6994]], "relaxed_in": "r²SCAN+rVV10", "starting_structure": "a measured one from the Crystallography Open Database"}, "values": {"mean_charges_e": {"N": -1.34, "H": 0.09, "Zn": 1.18, "C": 0.31, "Cl": -0.68}, "charges_of_unlike_sites_e": {"H1": 0.05, "H2": 0.11, "H3": 0.13, "H4": 0.07, "H5": 0.06, "H6": 0.12, "H7": 0.12, "H8": 0.11, "H9": 0.12, "H10": 0.08, "H11": 0.04, "H12": 0.1, "C1": 0.5, "C2": -0.01, "C3": 0.56, "C4": -0.02, "C5": 0.74, "C6": -0.03, "C7": -0.01, "C8": 0.04, "C9": 0.36, "C10": 0.95}, "mean_basin_volumes_Å3": {"N": 16.2, "H": 6.3, "Zn": 12.2, "C": 9.7, "Cl": 34.3}}, "ground_state": {"method": "r²SCAN+rVV10", "program": "our DFT code", "energy_above_hull_meV_per_atom": 196, "magnetic_order": "none"}, "run_times": {"this_property": ["Our DFT code, r²SCAN+rVV10 single point with Bader charges (56 atoms, 60 k-points): 54 s on 16 vCPUs (Intel Xeon)."]}}